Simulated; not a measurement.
{"formula": "CaTi2O2(PO4)2", "space_group": "Fdd2", "property": "second-order optical susceptibility", "method": {"name": "r²SCAN perturbation theory to third order, for the electrons at low frequency with the ions held", "program": "The DFT code, with our own scripts for the figures over directions", "known_error": "In our tests on 17 crystals with gaps over 1.5 eV in r²SCAN, a main entry was typically 15% from the one measured with infrared light and at worst 3 times it, in NaNO₂, and small entries were far rougher."}, "notes": ["The response has local fields but no excitons, and keeps r²SCAN's own gap, which is about 3.1 eV on its k-mesh, though a mesh can miss the band edges.", "d is half of χ⁽²⁾, in Voigt's notation with x, y and z along a, b and c. Symmetry, and Kleinman's at low frequency, gives the entries that aren't listed, and all change sign in the inverted crystal.", "A powder's d is Kurtz and Perry's root mean square over orientations, which ignores phase matching. The largest d is a size, without its sign.", "Miller's ratio is the powder's d over the cube of the mean linear susceptibility.", "The remaining notes are on the crystal's structure and ground state.", "In a wide-gap oxide of Ti, V, Nb, Ta, Mo or W, the gap in r²SCAN is typically 0 to 15% below the measured edge of absorption, by our tests."], "structure": {"cell": {"a": 11.732, "b": 16.102, "c": 7.223}, "sites": [["Ca", "8a", 0, 0, 0], ["Ti", "16b", 0.1152, 0.1201, 0.6108], ["P", "16b", 0.0002, 0.2081, 0.9953], ["O", "16b", 0.0001, 0.4171, 0.9955], ["O", "16b", 0.0117, 0.15, 0.828], ["O", "16b", 0.0141, 0.3482, 0.6659], ["O", "16b", 0.1045, 0.2347, 0.4766], ["O", "16b", 0.1071, 0.2631, 0.0139]], "relaxed_in": "r²SCAN", "starting_structure": "a calculated one from the Materials Project"}, "values": {"powder_d_pm_per_V": 8.29, "largest_d_with_pump_and_harmonic_polarised_alike_pm_per_V": 13.2, "light_polarised_for_that_d": "at θ = 44° from z and φ = 0° from x", "d_pm_per_V": {"d33": 9.99, "d31": 9.13, "d32": 1.51}, "refractive_indices_for_light_polarised": {"along a": 2.057, "along b": 1.847, "along c": 1.972}, "miller_ratio_pm_per_V": 0.361}, "ground_state": {"method": "r²SCAN", "program": "dft", "energy_above_hull_meV_per_atom": 44, "magnetic_order": "none"}, "run_times": {"this_property": ["r²SCAN DFPT Raman tensors and χ⁽²⁾ with their ground state (30 atoms, 3×3×3 k-mesh, further k-points of its own for the field's response): 1.8 min on 16 vCPUs (Intel Xeon)."]}}